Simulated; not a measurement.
{"formula": "NiPd2B", "space_group": "Pmma", "property": "Bader charges", "method": {"name": "r²SCAN, with Bader's analysis of the density", "program": "our DFT code", "known_error": "In our tests on over 100 crystals, our DFT code's and VASP's mean charges of an element differed by 0.01 e in the median, and by about 0.3 e at most, in perchlorates, where our DFT code's match a calculation with all the electrons."}, "notes": ["Sites are numbered by element in the order of the structure's list, and are given only where an element's atoms differ by 0.05 e or more.", "A Bader charge is not an oxidation state: in a salt it's usually smaller, and in an alloy it also counts how the atoms share the space.", "Our own script averages the atoms' charges, and gives any maximum of the density on a bond between two like atoms of a non-metal or metalloid to those atoms.", "Electrons between the atoms, as in an electride, count as an atom's unless the density has a maximum there."], "values": {"mean_charges_e": {"Ni": 0.16, "Pd": -0.09, "B": 0.02}, "charges_of_unlike_sites_e": {"Pd1": -0.12, "Pd2": -0.06}, "mean_basin_volumes_Å3": {"Ni": 9.3, "Pd": 15.0, "B": 6.9}}, "structure": {"cell": {"a": 4.72, "b": 2.908, "c": 6.74}, "sites": [["Ni", "2a", 0, 0, 0], ["Pd", "2e", 0.25, 0, 0.3681], ["Pd", "2f", 0.25, 0.5, 0.7283], ["B", "2f", 0.25, 0.5, 0.1425]], "relaxed_in": "r²SCAN", "starting_structure": "a calculated one from the Alexandria database"}, "ground_state": {"method": "r²SCAN", "program": "our DFT code", "energy_above_hull_meV_per_atom": 98, "magnetic_order": "none"}, "run_times": {"this_property": ["Our DFT code, r²SCAN single point with Bader charges (8 atoms, 972 k-points): 66 s on 4 vCPUs (Intel Xeon)."]}}